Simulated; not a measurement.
{"formula": "Gd4ZrO4Se4", "space_group": "C2/m", "property": "Mössbauer parameters", "of": {"nucleus": "155Gd"}, "method": {"name": "r²SCAN", "program": "dft", "known_error": "In our tests its isomer shifts missed 17 measured ones by 0.02 mm/s on average, of a range of 0.7."}, "notes": ["The parameters are for atoms at rest. Velocities are for the γ ray of 86.5 keV. The coupling is eQVzz, for the ground level's tabulated quadrupole moment Q of +1270 mb (Stone, IAEA, INDC(NDS)-0833, 2021). A site's number counts its element's sites in the structure's order.", "The isomer shift is against a source in SmPd₃, from the density at the nucleus by a straight line that is fitted to the measured shifts of 17 sites. Thirteen of those sites are in closely related silicides, and none is in an oxide. In our tests on three metals, Vzz was 0.4 to 1.6 times the measured one.", "Spin–orbit coupling is left out, which can move the gradients at and beside Gd. In our tests it moved some heavy elements' by next to nothing, and Bi's in Bi₂Se₃ by over half.", "The gradients are those of the magnetic state, whose order, uneven filling of the orbitals or slight distortion can give a site a gradient or an asymmetry that the structure's symmetry forbids.", "Where the asymmetry is near 1, the signs and Vzz's axis say little.", "The remaining notes are on the crystal's structure and ground state.", "The gap in r²SCAN is typically 20 to 30% too narrow, by our tests.", "r²SCAN can choose the wrong magnetic order, or give one to a crystal that really has none."], "caution": "The crystal's structure or ground state is in some doubt; see the notes after the results.", "values": {"sites": {"Gd1": {"isomer_shift_mm_per_s": 0.53, "quadrupole_coupling_mm_per_s": 4.83, "Vzz_1e21_V_per_m2": 11.0, "asymmetry": 0.87, "Vzz_axis": "at 59° to its shortest bond (to O)"}, "Gd2": {"isomer_shift_mm_per_s": 0.56, "quadrupole_coupling_mm_per_s": 8.73, "Vzz_1e21_V_per_m2": 19.8, "asymmetry": 0.06, "Vzz_axis": "at 75° to its shortest bond (to O)"}}, "mean_isomer_shift_mm_per_s": 0.55}, "structure": {"cell": {"a": 15.833, "b": 3.799, "c": 9.91, "beta": 117.1}, "sites": [["Gd", "4i", 0.2249, 0, 0.3317], ["Gd", "4i", 0.4735, 0, 0.6639], ["Zr", "2a", 0, 0, 0], ["O", "4i", 0.0542, 0, 0.2315], ["O", "4i", 0.3161, 0, 0.5881], ["Se", "4i", 0.1155, 0, 0.6294], ["Se", "4i", 0.3727, 0, 0.982]], "relaxed_in": "r²SCAN", "starting_structure": "a calculated one from the Open Quantum Materials Database"}, "ground_state": {"method": "r²SCAN", "program": "dft", "energy_above_hull_meV_per_atom": 19, "magnetic_order": "antiferromagnetic", "kind_of_order_is_decided_in_this_method": false}, "notes_on_the_results": {"notes": ["No hyperfine field is given, since in our tests at Eu and Gd its contact part was 3 to 8 times the whole measured field.", "The remaining notes are on the crystal's structure and ground state.", "The magnetic order is undecided, since the lowest states are too close to rank with confidence."]}, "run_times": {"this_property": ["r²SCAN single point with electric field gradients (26 atoms, 72 k-points, spin-polarised): 79 s on 16 vCPUs (Intel Xeon)."]}}